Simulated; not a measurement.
{"formula": "C10H5F4MnO2", "space_group": "P-1", "property": "orbital make-up of the electronic states", "method": {"name": "r²SCAN+rVV10, with Löwdin's projections of the states", "program": "our DFT code", "known_error": "In our tests on 61 crystals, our DFT code and VASP agreed within 0.05 eV on a centre and 1 point on a share nine times in ten, but another choice of orbitals often changes a share by 10 to 60% of itself, and typically moves a centre by 0.1 eV, or by 0.3 for an early metal's d and 0.7 for a metal's p."}, "notes": ["Our DFT code projects the states on free atoms' orbitals, made orthogonal by Löwdin's method, and our own script averages over energy, so counts and shares are approximate.", "A shell's centre is the mean energy of the middle 80% of its filled states, over all its element's atoms, and its marks are the means around their 10% and 90% points. Its count includes its share of the bonds, so a formally empty shell has one too.", "What a shell has below the lowest energy that is counted, as in the 2s bands of N, O and F, is left out, so its count can be short.", "Energies are from the valence-band top, and states are counted down to −12 eV. A shell may have gaps between its marks, so its centre is a mean and needn't be a level. Weight in a distant band can pull a mark far out, and the centre too.", "The shares of the highest filled and the lowest empty state are means over any states that are degenerate with them. Those within 0.3 eV can differ, since a flatter band nearby can outweigh that state.", "The rest of the states lies in shells that aren't named, such as most elements' outer s, or in no orbital, as between the atoms. Most metals' empty p shells aren't projected on, so their neighbours' counts and shares take in part of that weight.", "The remaining notes are on the crystal's structure and ground state.", "In a crystal of molecules, the gap in r²SCAN+rVV10 was typically 35 to 45% narrower than by G₀W₀ in our tests."], "caution": "The crystal's structure or ground state is in some doubt; see the notes after the results.", "structure": {"cell": {"a": 6.407, "b": 6.671, "c": 11.462, "alpha": 82.24, "beta": 90.74, "gamma": 73.88}, "sites": [["Mn", "2i", 0.0359, 0.2392, 0.2237], ["H", "2i", 0.3038, 0.4787, 0.1004], ["H", "2i", 0.2999, 0.45, 0.3361], ["H", "2i", 0.3267, 0.098, 0.042], ["H", "2i", 0.3277, 0.0487, 0.4247], ["H", "2i", 0.3423, 0.8303, 0.2409], ["C", "2i", 0.0958, 0.9238, 0.6888], ["C", "2i", 0.1154, 0.7904, 0.8998], ["C", "2i", 0.1555, 0.552, 0.6883], ["C", "2i", 0.1602, 0.4574, 0.8043], ["C", "2i", 0.235, 0.5229, 0.5855], ["C", "2i", 0.3143, 0.3379, 0.1612], ["C", "2i", 0.3144, 0.3219, 0.2858], ["C", "2i", 0.3272, 0.136, 0.1304], ["C", "2i", 0.3266, 0.1104, 0.3326], ["C", "2i", 0.3346, -0.0051, 0.2358], ["O", "2i", 0.181, 0.0266, 0.6296], ["O", "2i", 0.2143, 0.8109, 0.9798], ["F", "2i", 0.0646, 0.2994, 0.8314], ["F", "2i", 0.1863, 0.6649, 0.4888], ["F", "2i", 0.3761, 0.3495, 0.5593], ["F", "2i", 0.3478, 0.3985, 0.8744]], "relaxed_in": "r²SCAN+rVV10", "starting_structure": "a measured one from the Crystallography Open Database"}, "values": {"filled_shells": {"Mn 3d": {"electrons_per_atom": 5.8, "centre_eV": -1.7, "lower_mark_eV": -6.0, "upper_mark_eV": -0.1}, "H 1s": {"electrons_per_atom": 0.7, "centre_eV": -6.61, "lower_mark_eV": -9.2, "upper_mark_eV": -4.5}, "C 2p": {"electrons_per_atom": 2.5, "centre_eV": -5.27, "lower_mark_eV": -9.2, "upper_mark_eV": -1.5}, "O 2p": {"electrons_per_atom": 4.4, "centre_eV": -6.16, "lower_mark_eV": -8.9, "upper_mark_eV": -3.1}, "F 2p": {"electrons_per_atom": 5.2, "centre_eV": -6.48, "lower_mark_eV": -9.7, "upper_mark_eV": -3.9}}, "shares_within_0.3_eV_of_the_valence_band_top_percent": {"Mn 3d": 51, "C 2p": 33, "F 2p": 8, "O 2p": 6, "the rest": 2}, "shares_within_0.3_eV_of_the_conduction_band_bottom_percent": {"Mn 3d": 42, "C 2p": 41, "O 2p": 3, "F 2p": 2, "the rest": 11}, "shares_of_the_highest_filled_state_percent": {"Mn 3d": 50, "C 2p": 33, "F 2p": 9, "O 2p": 6, "the rest": 2}, "shares_of_the_lowest_empty_state_percent": {"C 2p": 45, "Mn 3d": 37, "O 2p": 4, "F 2p": 2, "H 1s": 1, "the rest": 12}}, "ground_state": {"method": "r²SCAN+rVV10", "program": "our DFT code", "energy_above_hull_meV_per_atom": 502, "magnetic_order": "none"}, "notes_on_the_results": {"notes": ["The remaining notes are on the crystal's structure and ground state.", "The crystal's relaxation moved far from the starting structure.", "Its volume ends 12% smaller and its cell's b ends 7% shorter than in the measured structure from which it began. The calculation leaves out thermal and zero-point expansion."]}, "run_times": {"this_property": ["Our DFT code, r²SCAN+rVV10 single point with density of states (44 atoms, 48 k-points, 405-point k-mesh for the density of states): 90 s on 16 vCPUs (AMD EPYC)."]}}